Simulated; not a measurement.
{"formula": "Y3ONS2", "space_group": "C2/m", "property": "elastic stiffness", "method": {"name": "r²SCAN, from the stresses under strains of about 1% with the atoms relaxed, at 0 K", "program": "dft", "known_error": "In our tests of r²SCAN on semiconductors and insulators without moments, the bulk modulus was typically 6% from the measured one (167 crystals), and the shear modulus 4%, mostly too high (57)."}, "notes": ["The constants are the independent ones, in Voigt's notation, with x along a and y in the plane of a and b.", "The first three moduli are a polycrystal's, as Hill's means of Reuss's and Voigt's bounds, and they give the sound speeds and the Debye temperature. The hydrostatic bulk modulus is a single crystal's, in the limit of zero pressure. The minimum conductivity is Cahill's estimate of what vibrations alone would carry in the same solid fully disordered, at high temperature, and isn't the crystal's.", "An elastically stable crystal can still have unstable vibrations.", "The remaining notes are on the crystal's structure and ground state.", "The gap in r²SCAN is typically 20 to 30% too narrow, by our tests."], "structure": {"cell": {"a": 15.134, "b": 3.825, "c": 9.522, "beta": 99.54}, "sites": [["Y", "4i", 0.0524, 0, 0.2625], ["Y", "4i", 0.1967, 0, 0.672], ["Y", "4i", 0.3895, 0, 0.0555], ["O", "4i", 0.4599, 0, 0.8613], ["N", "4i", 0.0951, 0, 0.8055], ["S", "4i", 0.2152, 0, 0.1519], ["S", "4i", 0.3648, 0, 0.5302]], "relaxed_in": "r²SCAN", "starting_structure": "a calculated one, made by putting other elements into a structure from the Materials Project or the Crystallography Open Database and relaxing it with the learned potential PET-OMat"}, "values": {"bulk_modulus_GPa": 90.1, "shear_modulus_GPa": 52.1, "young_modulus_GPa": 131, "poisson_ratio": 0.26, "elastically_stable": true, "elastic_constants_GPa": {"C11": 161, "C12": 53.5, "C13": 45.6, "C22": 185, "C23": 62.9, "C33": 160, "C44": 56.5, "C55": 37.3, "C66": 60.1, "C15": 8.7, "C25": 3.8, "C35": 18.1, "C46": 4.7}, "density_g_per_cm3": 4.41, "hydrostatic_bulk_modulus_GPa": 88.0, "bulk_modulus_bounds_GPa": [88.0, 92.1], "shear_modulus_bounds_GPa": [50.5, 53.7], "universal_anisotropy_index": 0.36, "bulk_over_shear_modulus": 1.73, "young_moduli_along_x_y_z_GPa": [139, 151, 127], "linear_compressibilities_along_x_y_z_per_TPa": [4.26, 2.77, 4.34], "longitudinal_sound_speed_km_per_s": 6.02, "transverse_sound_speed_km_per_s": 3.44, "mean_sound_speed_km_per_s": 3.82, "debye_temperature_K": 423, "minimum_lattice_thermal_conductivity_W_per_m_K": 0.99}, "ground_state": {"method": "r²SCAN", "program": "dft", "energy_above_hull_meV_per_atom": 7, "magnetic_order": "none"}, "run_times": {"this_property": ["r²SCAN relaxation in a fixed cell for the elastic constants, 9 runs (14 atoms, 81 k-points): from 20 s to 85 s (both of those: 5 steps) on 4 vCPUs, summing to 6.8 min."]}}